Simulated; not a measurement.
{"formula": "CsEu2I5", "space_group": "P2_1/c", "property": "refractive index and optical absorption", "method": {"name": "r²SCAN+rVV10 by independent particles, moved to HSE06's gap, without excitons, local fields, phonons or spin–orbit coupling", "program": "dft", "known_error": "We have no test on magnets, and in our tests on 54 other crystals with direct gaps over 1.2 eV, it missed the refractive index measured below the gap by 3% on average."}, "notes": ["Spin–orbit coupling, which is left out, narrows the band gap by an estimated 0.31 eV, and may move the onsets by as much.", "The onsets share the error of HSE06's gap. In our tests on three rock-salt chalcogenides of divalent europium, HSE06's gap was 1 to 1.5 eV narrower than the measured one, and we have no test on its other compounds.", "The remaining notes are on the crystal's structure and ground state.", "r²SCAN can make the volume of a compound of divalent Eu 5% too small.", "r²SCAN puts europium's filled 4f states too high, so the real gap may be much wider than r²SCAN's.", "With spin–orbit coupling a gap in r²SCAN+rVV10 is usually too narrow, so it needn't be nearer the real one than the gap without.", "r²SCAN+rVV10 can choose the wrong magnetic order, or give one to a crystal that really has none."], "caution": "Some of these results are doubtful; see the notes after them.", "structure": {"cell": {"a": 10.152, "b": 9.023, "c": 14.123, "beta": 90.41}, "sites": [["Cs", "4e", 0.0071, 0.0612, 0.3326], ["Eu", "4e", 0.2547, 0.5761, 0.4926], ["Eu", "4e", 0.4983, 0.5328, 0.1802], ["I", "4e", 0.0398, 0.1789, 0.0728], ["I", "4e", 0.2779, 0.6842, 0.7178], ["I", "4e", 0.2863, 0.1568, 0.8142], ["I", "4e", 0.291, 0.5439, 0.9975], ["I", "4e", 0.4562, 0.1642, 0.0958]], "relaxed_in": "r²SCAN+rVV10", "starting_structure": "a calculated one from the Materials Project"}, "values": {"refractive_index_at_long_wavelengths": 1.92, "electronic_permittivity": 3.68, "refractive_index_at_589_nm": 1.96, "birefringence_at_long_wavelengths": 0.001, "birefringence_at_589_nm": 0.003, "abbe_number": 28, "onset_of_direct_absorption_at_1_per_μm_eV": 3.75, "onset_above_band_gap_eV": 0.2, "onset_of_direct_absorption_at_10_per_μm_eV": 6.64, "direct_absorption_at_589_nm_per_μm": 0, "efficiency_of_an_ideal_solar_cell_0.5_μm_thick_by_direct_absorption_percent": 0.5}, "ground_state": {"method": "r²SCAN+rVV10", "program": "dft", "energy_above_hull_meV_per_atom": 0, "magnetic_order": "ferromagnetic", "kind_of_order_is_decided_in_this_method": false}, "notes_on_the_results": {"notes": ["Every transition is moved up by 2.12 eV, which makes the least direct gap 3.57 eV, as in HSE06. The band gap in HSE06 is 3.55 eV, and without phonons nothing is absorbed between the two.", "The transition across r²SCAN+rVV10's least direct gap, at Γ, is weak: its Kane energy 2|p|²/m is 0.02 eV, as a mean over polarisations. That is summed over the 28 transitions within about 0.03 eV of the lowest. The first transition at that point whose mean Kane energy is 1 eV or more lies 2.87 eV higher.", "The polarisations' onsets lie close together: their spread, from where one reaches 1 per μm to where all do, is 0.02 eV.", "Up to 11 eV, the mean ε₂, smoothed by 0.1 eV, has peaks of 0.89 at 4.1 eV and 8.0 at 8.4 eV.", "The shift exceeds the gap that it corrects, so the strength of the absorption near the edge is uncertain. Where that absorption is strong, the index is uncertain too, even at long wavelengths. In a magnet one shift for all transitions is crude, and those within an ion's own shell, which colour many such crystals, are missing. If p, d or f levels of I form a band edge, spin–orbit coupling mixes them, which can brighten a weak or forbidden transition, though not one that parity forbids. r²SCAN+rVV10 misplaces the f levels of Eu, so the transitions from or to them are unreliable.", "The remaining notes are on the crystal's structure and ground state.", "The magnetic order is undecided, since the lowest states are too close to rank with confidence.", "The gap depends on the order: in r²SCAN+rVV10 and on the same k-points, another state, with opposed spins and no net moment, has a gap that is 0.06 eV wider.", "The ground state's band edges weren't searched for again with spin–orbit coupling, so its gap with that may be too wide."]}, "run_times": {"this_property": ["HSE06 single point with band energies (32 atoms, 4 k-points, bands at 1 k-point, spin-polarised): 3.0 min on 32 vCPUs (Intel Xeon).", "r²SCAN+rVV10 single point with independent-particle optics (32 atoms, 36 k-points, 18-point k-mesh for the optics, 594 bands, k·p interpolation between the k-points, spin-polarised): 4.6 min on 16 vCPUs (AMD EPYC).", "r²SCAN+rVV10 single point with independent-particle optics (32 atoms, 36 k-points, 1 k-point for the optics, 152 empty bands, spin-polarised): 7.1 min on 16 vCPUs (AMD EPYC).", "Together these used 4.7 vCPU-hours."]}}